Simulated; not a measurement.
{"formula": "EuBi2", "space_group": "I4_1/amd", "property": "Bader charges", "method": {"name": "r²SCAN+rVV10, with Bader's analysis of the density", "program": "our DFT code", "known_error": "In our tests on over 100 crystals, our DFT code's and VASP's mean charges of an element differed by 0.01 e in the median, and by about 0.3 e at most, in perchlorates, where our DFT code's match a calculation with all the electrons."}, "notes": ["Sites are numbered by element in the order of the structure's list, and are given only where an element's atoms differ by 0.05 e or more.", "A Bader charge is not an oxidation state: in a salt it's usually smaller, and in an alloy it also counts how the atoms share the space.", "Our own script averages the atoms' charges, and gives any maximum of the density on a bond between two like atoms of a non-metal or metalloid to those atoms.", "Electrons between the atoms, as in an electride, count as an atom's unless the density has a maximum there.", "The values leave out spin–orbit coupling.", "The remaining notes are on the crystal's structure and ground state.", "A real form can lie above another if it is made at high pressure or temperature. DFT can also misrank two forms, as r²SCAN puts rutile above anatase, and hcp Co above bcc.", "r²SCAN puts Eu's filled 4f levels too high, which narrows the gap of a compound of divalent Eu or closes it, and its volume can be 5% too small."], "caution": "The crystal's structure or ground state is in some doubt; see the notes after the results.", "structure": {"origin_choice": 2, "cell": {"a": 4.675, "c": 34.303}, "sites": [["Eu", "8e", 0, 0.25, 0.3016], ["Bi", "8e", 0, 0.25, 0.1229], ["Bi", "8e", 0, 0.25, 0.7817]], "relaxed_in": "r²SCAN+rVV10", "starting_structure": "a calculated one from the Materials Project"}, "values": {"mean_charges_e": {"Eu": 1.26, "Bi": -0.63}, "charges_of_unlike_sites_e": {"Bi1": -0.53, "Bi2": -0.73}, "mean_basin_volumes_Å3": {"Eu": 21.6, "Bi": 36.1}}, "ground_state": {"method": "r²SCAN+rVV10", "program": "our DFT code", "energy_above_hull_meV_per_atom": 9, "magnetic_order": "antiferromagnetic"}, "notes_on_the_results": {"notes": ["The remaining notes are on the crystal's structure and ground state.", "The crystal lies 9 meV per atom above another structure of this formula, one from the Materials Project in space group Cmcm.", "r²SCAN+rVV10 can choose the wrong magnetic order in a metal."]}, "run_times": {"this_property": ["Our DFT code, r²SCAN+rVV10 single point with Bader charges (12 atoms, 256 k-points, spin-polarised): 86 s on 16 vCPUs (AMD EPYC)."]}}